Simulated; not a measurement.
{"formula": "Cu2HgSiTe2S2", "space_group": "C2", "property": "infrared spectrum", "method": {"name": "r²SCAN, from the harmonic vibrations at Γ and the Born charges", "program": "dft", "known_error": "In our tests of r²SCAN on 200 measured infrared and Raman lines of 41 crystals, half of the frequencies were within 1.6% and nine in ten within 7%, soft ones worst, but no intensity was compared with a measurement."}, "notes": ["By symmetry, the optical modes are 10A + 11B, seen in both Raman and infrared spectra.", "Only a few kinds of bond are examined in naming a mode's motion, so it may also stretch others.", "The lines are at their harmonic, transverse frequencies. Stability away from Γ wasn't calculated. Intensities are areas, averaged over directions and for a mole of the formula as it's written. A relative one has the largest as 100. Brackets give the direction of the field that is absorbed. Only the main shares of the kinetic energy are given.", "The values leave out spin–orbit coupling.", "The remaining notes are on the crystal's structure and ground state.", "r²SCAN puts Cu's and Ag's filled d levels too high, so such a compound's gap is typically 0.6 to 1.1 eV too narrow, and can close."], "caution": "Some of these results are doubtful; see the notes after them.", "structure": {"cell": {"a": 12.314, "b": 5.816, "c": 5.8, "beta": 116.01}, "sites": [["Cu", "4c", 0.2499, 0, 0.3033], ["Hg", "2a", 0, 0.5007, 0], ["Si", "2b", 0, 0.0482, 0.5], ["Te", "4c", 0.1412, 0.7927, 0.861], ["S", "4c", 0.1261, 0.2376, 0.4032]], "relaxed_in": "r²SCAN", "starting_structure": "a calculated one from the Open Quantum Materials Database"}, "values": {"infrared_active_lines": 21, "strongest_line_cm-1": 409, "its_intensity_km_per_mol": 617, "total_intensity_km_per_mol": 2209, "highest_polar_longitudinal_frequency_cm-1": 483, "lines": [{"frequency_cm-1": 37, "symmetry": "B (⊥ b)", "relative_intensity": 2, "raman_active": true, "kinetic_energy": "Hg 58%, Te 22%, Cu 17%"}, {"frequency_cm-1": 42, "symmetry": "A (∥ b)", "relative_intensity": 2, "raman_active": true, "kinetic_energy": "Hg 47%, Te 25%, Cu 24%"}, {"frequency_cm-1": 55, "symmetry": "B (⊥ b)", "relative_intensity": 1, "raman_active": true, "kinetic_energy": "Hg 51%, Te 21%, Cu 16%"}, {"frequency_cm-1": 74, "symmetry": "A (∥ b)", "relative_intensity": 0, "raman_active": true, "kinetic_energy": "Cu 81%"}, {"frequency_cm-1": 97, "symmetry": "A (∥ b)", "relative_intensity": 0, "raman_active": true, "kinetic_energy": "Cu 62%, Te 29%"}, {"frequency_cm-1": 100, "symmetry": "B (⊥ b)", "relative_intensity": 2, "raman_active": true, "kinetic_energy": "Cu 57%, Te 22%"}, {"frequency_cm-1": 120, "symmetry": "B (⊥ b)", "relative_intensity": 7, "raman_active": true, "kinetic_energy": "Cu 73%, Te 17%"}, {"frequency_cm-1": 125, "symmetry": "A (∥ b)", "relative_intensity": 14, "raman_active": true, "kinetic_energy": "Te 46%, Cu 31%, Hg 20%"}, {"frequency_cm-1": 132, "symmetry": "B (⊥ b)", "relative_intensity": 15, "raman_active": true, "kinetic_energy": "Te 48%, Cu 30%, Hg 18%"}, {"frequency_cm-1": 148, "symmetry": "A (∥ b)", "relative_intensity": 0, "raman_active": true, "kinetic_energy": "Te 68%, Cu 30%"}, {"frequency_cm-1": 152, "symmetry": "B (⊥ b)", "relative_intensity": 1, "raman_active": true, "kinetic_energy": "Te 60%, Cu 37%"}, {"frequency_cm-1": 153, "symmetry": "A (∥ b)", "relative_intensity": 0, "raman_active": true, "kinetic_energy": "Te 62%, Cu 36%"}, {"frequency_cm-1": 194, "symmetry": "B (⊥ b)", "relative_intensity": 1, "raman_active": true, "kinetic_energy": "S 40%, Si 20%, Cu 19%"}, {"frequency_cm-1": 229, "symmetry": "A (∥ b)", "relative_intensity": 15, "raman_active": true, "kinetic_energy": "S 71%"}, {"frequency_cm-1": 235, "symmetry": "B (⊥ b)", "relative_intensity": 31, "raman_active": true, "kinetic_energy": "S 82%"}, {"frequency_cm-1": 253, "symmetry": "B (⊥ b)", "relative_intensity": 2, "raman_active": true, "kinetic_energy": "S 91%", "motion": "stretches Cu–S"}, {"frequency_cm-1": 257, "symmetry": "A (∥ b)", "relative_intensity": 0, "raman_active": true, "kinetic_energy": "S 76%", "motion": "stretches Cu–S"}, {"frequency_cm-1": 278, "symmetry": "A (∥ b)", "relative_intensity": 9, "raman_active": true, "kinetic_energy": "S 80%", "motion": "stretches Cu–S"}, {"frequency_cm-1": 353, "symmetry": "B (⊥ b)", "relative_intensity": 64, "raman_active": true, "kinetic_energy": "Si 87%"}, {"frequency_cm-1": 409, "symmetry": "A (∥ b)", "relative_intensity": 100, "raman_active": true, "kinetic_energy": "Si 55%, S 44%", "motion": "stretches Si–S"}, {"frequency_cm-1": 467, "symmetry": "B (⊥ b)", "relative_intensity": 89, "raman_active": true, "kinetic_energy": "Si 62%, S 37%", "motion": "stretches Si–S"}]}, "ground_state": {"method": "r²SCAN", "program": "dft", "energy_above_hull_meV_per_atom": 76, "magnetic_order": "none"}, "notes_on_the_results": {"notes": ["The second strongest line, at 467 cm⁻¹, is 89% as strong as the strongest, so a small error could make them change places.", "The Born charges, as means over directions and each element's atoms, are 0.89 for Cu, 2.81 for Hg, 2.68 for Si, −1.33 for Te and −2.31 for S. A line's dipole needn't follow from the mean Born charges, since their principal values run from −2.17 to −0.65 for Te and from −3.66 to −1.29 for S."]}, "run_times": {"this_property": ["r²SCAN DFPT Γ-point phonons, permittivity and Born charges with their ground state (8 atoms, 216 k-points, further k-points of its own for the field's response): 2.5 min on 16 vCPUs (AMD EPYC)."]}}